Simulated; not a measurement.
{"formula": "VNiPt", "space_group": "Imm2", "property": "relaxed structure and formation energy", "method": {"name": "r²SCAN", "program": "dft", "known_error": "On alloys and other crystals with few anions or none in our tests, it missed measured formation enthalpies by 0.05 eV per atom and volumes by 1.5% on average. Its competing phases and elements may have used one too. Put on one zero, their energies agreed within 0.13 meV per atom in nine of ten, but about one magnetic run in fifty ended in another state."}, "notes": ["A learned potential took the relaxation's first steps, and DFT finished it. No distortion of lower symmetry was looked for, except any that an order of spins or orbitals brings, so the crystal may be unstable against one.", "The values with spin–orbit coupling rest on a further run, with no atom moved. All the others leave it out.", "The hull is built from a list of measured and predicted phases of these elements, in the same method. Most of those were relaxed by a learned potential and then loosely by DFT, which in a few left the potential's cell as it was.", "In our tests the cohesive energies of 22 transition metals missed by 0.4 eV per atom on average, and a compound carries its elements' errors in proportion.", "The states at the Fermi level are averaged over about 0.1 eV.", "The formation energy is relative to bcc V, ferromagnetic fcc Ni and fcc Pt.", "Our list of phases has no other structure of this formula, so none was compared.", "This is the lowest state found from seven collinear starts."], "values": {"formation_energy_eV_per_atom": -0.452, "energy_above_hull_meV_per_atom": 27, "cohesive_energy_eV_per_atom": 5.45, "band_gap_eV": 0.0, "states_at_fermi_level_per_eV_per_atom": 0.77, "unenhanced_sommerfeld_coefficient_mJ_per_K2_per_mol_of_atoms": 1.82, "density_g_per_cm3": 13.15, "volume_Å3_per_atom": 12.82, "magnetic_order": "none", "formation_energy_with_spin_orbit_eV_per_atom": -0.45, "band_gap_with_spin_orbit_eV": 0.0, "states_at_fermi_level_with_spin_orbit_per_eV_per_atom": 0.77, "dimensions_of_bonding": 3, "is_polar": true, "nearest_neighbours_Å": {"V–Ni": 2.57, "Ni–Pt": 2.61}, "neighbours": {"V": "5 Ni (4 at 2.57 and 1 at 2.74 Å), 5 Pt (1 at 2.62 and 4 at 2.63 Å) and 2 V at 2.67 Å [cuboctahedron]", "Ni": "5 V (4 at 2.57 and 1 at 2.74 Å), 5 Pt (1 at 2.61 and 4 at 2.63 Å) and 2 Ni at 2.67 Å [cuboctahedron]", "Pt": "5 Ni (1 at 2.61 and 4 at 2.63 Å), 5 V (1 at 2.62 and 4 at 2.63 Å) and 2 Pt at 2.67 Å [cuboctahedron]"}, "lowest_mixture_of_other_formulas": [{"formula": "VNi2Pt", "space_group": "I-4m2", "share_of_atoms": 0.667, "formation_energy_eV_per_atom": -0.38, "structure_is_from": "Alexandria"}, {"formula": "VPt", "space_group": "Pmma", "share_of_atoms": 0.333, "formation_energy_eV_per_atom": -0.678, "structure_is_from": "the Materials Project"}], "energy_above_that_mixture_meV_per_atom": 27}, "structure": {"cell": {"a": 2.667, "b": 3.62, "c": 7.97}, "sites": [["V", "2a", 0, 0, 0], ["Ni", "2a", 0, 0, 0.3439], ["Pt", "2a", 0, 0, 0.6718]], "relaxed_in": "r²SCAN", "before_relaxation": {"source": "a calculated one from the Open Quantum Materials Database", "space_group": "Imm2", "cell": {"a": 2.675, "b": 3.651, "c": 8.01}, "sites": [["V", "2a", 0, 0, 0], ["Ni", "2a", 0, 0, 0.343], ["Pt", "2a", 0, 0, 0.6706]]}}, "notes_on_the_results": {"notes": ["The relaxed crystal is itself among the listed phases, one from OQMD."]}, "run_times": {"relaxation_and_ground_state": ["The learned potential PET-OMat, first guess at the structure, which DFT may not use (3 atoms): 9 s on 4 vCPUs (AMD EPYC).", "r²SCAN single point, 11 runs: from 7 s (3 atoms, 960 k-points, light settings) to 80 s (6 atoms, 512 k-points, spin-polarised, light settings) on 4 vCPUs (AMD EPYC), summing to 4.2 min.", "r²SCAN relaxation (3 atoms, 960 k-points, 5 steps): 14 s on 4 vCPUs (AMD EPYC).", "r²SCAN relaxation (3 atoms, 6,000 k-points, 6 steps): 24 s on 16 vCPUs (AMD EPYC).", "r²SCAN single point with band energies (3 atoms, 1,125 k-points, bands at 766 k-points): 12 s on 4 vCPUs (AMD EPYC).", "r²SCAN single point with density of states (3 atoms, 3,888 k-points): 29 s on 4 vCPUs (AMD EPYC).", "r²SCAN+SOC single point with density of states (3 atoms, 3,888 k-points): 24 s on 16 vCPUs (AMD EPYC).", "Together these used 34 vCPU-minutes."]}}